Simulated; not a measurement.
{"material": "ZrNi₂Si₂ on 3C-SiC(110)", "family": "contacts to silicon carbide", "design": {"semiconductor": "3C-SiC", "face": "(110)", "contact": "ZrNi2Si2"}, "name": "ZrNi₂Si₂ on 3C-SiC(110)", "semiconductor": "3C-SiC", "semiconductor_face": "(110)", "contact": "ZrNi2Si2", "contact_structure": "relaxed from COD 1530965", "contact_space_group": "I4/mmm", "spin": "none, so any magnetic order is left out", "terminating_element": null, "segregated_element": null, "method": "Periodic cells of alternating semiconductor and contact, each with two interfaces and its own orientation of the contact, which takes the strain. The learned potential PET-MAD chose each cell's endings and arrangement. Our DFT code then relaxed all but the semiconductor's middle in r²SCAN (PAW, 480 eV). A barrier joins r²SCAN's Fermi level to the bulk's HSE06 band edges through the electrostatic potential in that middle, with spin–orbit coupling in the valence edge. It and the interface energy are means of the cell's two interfaces. The interface energy is against the bulk semiconductor and the strained contact, whose strain energy is the learned potential's, at the chemical potentials given, which are in the middle of any range that is left free, and against the pure element for any added atoms. That with no reservoir has each cell at the potentials that favour it least, of those that the two crystals allow. A relaxation has settled once its forces are under 0.12 eV/Å and the next step promises under 0.03 eV, or once they are under 0.35 eV/Å and two steps have gained under 0.03 eV.", "check_against_measurements": {"summary": "This method failed its comparison with measurements on such contacts. Against 8 published barriers of cleanly laid or reacted contacts on bare 6H-SiC, it was 0.39 eV off (root mean square), and 0.18 eV too high on average. Seven more, on oxygen-covered 3C-SiC, were 0.71 eV too low. Over all 15, the difference between two contacts was 0.51 eV off, which is worse than the 0.41 eV of predicting none, and had the right sign in only 12 of 23 pairs that differ by 0.2 eV or more. Most compounds, and interface energies, are unchecked. The calculated gaps are 0.11 to 0.14 eV under the measured ones in Hara's thesis (Kyoto University). So these values are this method's, and aren't known to be a real contact's.", "properties": {}}, "notes": ["every interface is clean and at 0 K; the search lets the outer 3 to 4 Å of each crystal mix, which for a reactive metal can take up most or all of the contact, as that may be only 11 Å thick", "the search is short and can miss the lowest arrangement, and the barriers have no image lowering or band bending", "the k-mesh is shifted to leave out the zone's centre, so states at a band's very edge aren't sampled; a negative barrier means that the Fermi level lies in the band, and its size is rough", "VASP supplied the band edges' small steps from the k-mesh to the true extrema, and the spin–orbit shift"], "electron_barrier_eV": 0.56, "hole_barrier_eV": 1.66, "hse06_band_gap_eV": 2.22, "interface_energy_J_per_m2": 2.62, "interface_energy_with_no_reservoir_J_per_m2": 3.26, "values_are": "means over the cells", "cells_without_a_result": 0, "barrier_standard_error_eV": 0.16, "barrier_standard_error_is": "from the 0.27 eV by which such a contact's cells usually scatter", "chemical_potentials_against_the_elements_eV": {"Si": -0.36, "C": -0.36, "Zr": -1.76, "Ni": -0.88}, "cells": [{"contact_face": "(103)", "contact_strains_percent": [3.2, -6.5], "area_angstrom2": 53.6, "formula": "C60Ni18Si80Zr10", "electron_barrier_eV": 0.41, "hole_barrier_eV": 1.82, "interface_energy_J_per_m2": 2.41, "rough_electron_barriers_at_the_semiconductors_upper_and_lower_faces_from_the_field_in_its_middle_eV": [0.29, 0.52], "k_mesh": [4, 4, 1], "largest_force_eV_per_angstrom": 0.082, "relaxation_settled": true, "thickest_mixed_layer_angstrom": 0.0, "contact_atoms": 48, "contact_atoms_over_3.6_angstrom_from_the_semiconductors": 30, "structure_from_the_learned_potential": {"lattice_angstrom": [[6.157, 4.354, 0.0], [-6.157, 4.354, 0.0], [-1.065, 1.291, 35.599]], "species": ["Zr", "Zr", "Si", "Si", "Ni", "Ni", "Ni", "Ni", "Zr", "Si", "Ni", "Zr", "Si", "Si", "Si", "C", "Si", "Si", "Si", "C", "C", "Si", "C", "Si", "C", "C", "Si", "C", "Si", "Si", "C", "C", "Si", "Si", "C", "Si", "C", "Si", "C", "C", "C", "C", "Si", "C", "Si", "Si", "Si", "Si", "C", "Si", "C", "Si", "C", "Si", "C", "Si", "C", "Si", "C", "Si", "C", "Si", "C", "Si", "C", "Si", "C", "Si", "C", "Si", "C", "Si", "C", "Si", "C", "Si", "C", "Si", "C", "Si", "C", "Si", "C", "Si", "C", "Si", "C", "Si", "C", "Si", "C", "Si", "C", "Si", "C", "Si", "C", "Si", "C", "Si", "C", "Si", "C", "Si", "C", "Si", "C", "Si", "C", "Si", "C", "Si", "Si", "C", "Si", "Si", "C", "C", "C", "C", "Si", "C", "Si", "C", "C", "Si", "Si", "Si", "C", "Si", "C", "C", "Si", "Si", "C", "Si", "Si", "Si", "Ni", "Zr", "Zr", "Si", "Ni", "Ni", "Ni", "Ni", "Si", "Si", "Zr", "Zr", "Si", "Si", "Ni", "Ni", "Ni", "Ni", "Si", "Si", "Zr", "Zr", "Si", "Si", "Ni", "Ni", "Ni", "Ni", "Si", "Si"], "cartesian_positions_angstrom": [[-1.292, 1.914, -16.352], [1.754, 4.084, -16.065], [1.942, 6.832, -15.722], [-1.082, 4.53, -15.695], [-2.594, 6.263, -15.453], [-5.714, 4.13, -15.34], [4.245, 4.135, -14.537], [1.259, 1.767, -13.934], [-0.14, 6.276, -13.838], [2.608, 5.567, -13.814], [-1.386, 1.869, -13.694], [-3.014, 4.094, -13.672], [-0.042, 3.616, -13.391], [3.134, 2.796, -13.336], [-0.106, 0.171, -13.108], [-0.003, 7.603, -11.631], [1.628, 6.58, -11.551], [1.483, 2.159, -11.52], [-1.54, 2.284, -11.508], [-3.074, 3.337, -11.505], [3.051, 3.173, -11.478], [-1.559, 6.487, -11.466], [0.037, 3.287, -11.453], [3.075, 4.357, -10.053], [-1.542, 1.075, -10.045], [1.554, 5.463, -10.034], [6.14, 4.331, -10.033], [-4.643, 5.398, -10.013], [-3.082, 4.355, -9.994], [0.028, 4.378, -9.989], [-1.526, 5.419, -9.962], [3.073, 3.27, -8.491], [-1.537, 2.174, -8.476], [1.534, 2.173, -8.473], [-0.004, 7.614, -8.485], [1.549, 6.54, -8.47], [0.006, 3.264, -8.466], [-1.544, 6.536, -8.449], [-3.073, 3.267, -8.459], [-1.538, 1.086, -6.939], [1.537, 5.443, -6.937], [1.542, 1.086, -6.934], [3.076, 4.354, -6.939], [-1.54, 5.443, -6.92], [0.002, 0.0, -6.935], [-0.001, 4.352, -6.924], [-3.075, 4.352, -6.92], [1.54, 6.53, -5.389], [0.0, 3.263, -5.389], [-1.54, 6.533, -5.384], [-3.078, 3.263, -5.387], [-1.539, 2.174, -5.39], [3.077, 3.268, -5.395], [1.54, 2.176, -5.389], [0.001, 7.62, -5.394], [-3.079, 4.354, -3.848], [1.539, 5.442, -3.848], [0.0, 0.0, -3.848], [-1.539, 5.442, -3.848], [0.0, 4.354, -3.848], [-1.539, 1.088, -3.848], [3.079, 4.354, -3.848], [1.539, 1.088, -3.848], [-1.539, 6.531, -2.309], [-3.079, 3.265, -2.309], [1.539, 2.177, -2.309], [0.0, 7.619, -2.309], [1.539, 6.531, -2.309], [0.0, 3.265, -2.309], [-1.539, 2.177, -2.309], [3.079, 3.265, -2.309], [-6.157, 4.354, -0.77], [-1.539, 5.442, -0.77], [3.079, 4.354, -0.77], [1.539, 1.088, -0.77], [-3.079, 4.354, -0.77], [1.539, 5.442, -0.77], [0.0, 4.354, -0.77], [-1.539, 1.088, -0.77], [1.539, 2.177, 0.77], [0.0, 7.619, 0.77], [-1.539, 2.177, 0.77], [3.079, 3.265, 0.77], [-1.539, 6.531, 0.77], [-3.079, 3.265, 0.77], [1.539, 6.531, 0.77], [0.0, 3.265, 0.77], [3.079, 4.354, 2.309], [1.539, 1.088, 2.309], [0.0, 4.354, 2.309], [-1.539, 1.088, 2.309], [-6.157, 4.354, 2.309], [-1.539, 5.442, 2.309], [-3.079, 4.354, 2.309], [1.539, 5.442, 2.309], [-1.539, 2.177, 3.848], [3.079, 3.265, 3.848], [1.539, 6.531, 3.848], [0.0, 3.265, 3.848], [1.539, 2.177, 3.848], [0.0, 7.619, 3.848], [-1.539, 6.531, 3.848], [-3.079, 3.265, 3.848], [0.004, 4.351, 5.389], [-1.542, 1.087, 5.378], [-3.081, 4.352, 5.401], [1.542, 5.44, 5.391], [3.079, 4.352, 5.389], [-4.617, 5.441, 5.398], [-0.003, 0.0, 5.378], [-1.542, 5.438, 5.396], [-1.536, 2.186, 6.901], [1.532, 6.532, 6.924], [-0.005, 7.609, 6.908], [1.552, 2.173, 6.939], [-1.549, 6.521, 6.936], [0.007, 3.261, 6.927], [3.076, 3.272, 6.946], [-3.08, 3.262, 6.962], [-1.532, 1.078, 8.406], [0.006, 0.011, 8.41], [1.504, 5.448, 8.477], [3.068, 4.391, 8.476], [-4.587, 5.404, 8.495], [-1.542, 5.416, 8.492], [-0.003, 4.334, 8.487], [-3.063, 4.305, 8.548], [-1.451, 2.121, 9.943], [-0.016, 7.733, 9.962], [-1.499, 6.562, 9.982], [0.013, 3.248, 9.968], [3.074, 3.312, 9.973], [1.447, 6.564, 9.991], [1.52, 2.177, 9.998], [-3.086, 3.102, 10.125], [-0.196, 0.283, 11.494], [3.135, 2.867, 11.814], [-3.055, 3.888, 11.909], [-1.644, 5.515, 12.006], [3.179, 5.529, 12.095], [0.038, 3.393, 12.207], [0.441, 6.169, 12.297], [1.707, 1.255, 12.333], [-1.146, 7.677, 12.953], [-0.5, 1.186, 13.786], [2.608, 3.353, 13.909], [-2.006, 2.914, 14.014], [1.157, 5.016, 14.197], [1.321, 7.723, 14.468], [-1.788, 5.551, 14.718], [1.48, 1.664, 14.772], [4.569, 3.933, 14.996], [0.016, 3.32, 15.135], [3.133, 5.578, 15.09], [-2.304, 3.309, 16.296], [0.748, 5.485, 16.343], [-3.826, 4.912, 16.668], [-0.69, 7.122, 16.74], [2.509, 3.26, 16.982], [-0.493, 1.125, 17.026], [-0.326, 3.818, 17.33], [2.72, 5.987, 17.256], [-1.837, 5.442, 17.651], [1.266, 7.613, 17.713], [-4.161, 5.421, 18.86], [-1.086, 7.55, 18.896], [0.497, 2.695, 19.228], [3.628, 4.829, 19.018]]}, "structure_relaxed_in_r2scan": {"lattice_angstrom": [[6.157, 4.354, 0.0], [-6.157, 4.354, 0.0], [-1.014, 1.301, 35.588]], "species": ["Zr", "Zr", "Si", "Si", "Ni", "Ni", "Ni", "Ni", "Zr", "Si", "Ni", "Zr", "Si", "Si", "Si", "C", "Si", "Si", "Si", "C", "C", "Si", "C", "Si", "C", "C", "Si", "C", "Si", "Si", "C", "C", "Si", "Si", "C", "Si", "C", "Si", "C", "C", "C", "C", "Si", "C", "Si", "Si", "Si", "Si", "C", "Si", "C", "Si", "C", "Si", "C", "Si", "C", "Si", "C", "Si", "C", "Si", "C", "Si", "C", "Si", "C", "Si", "C", "Si", "C", "Si", "C", "Si", "C", "Si", "C", "Si", "C", "Si", "C", "Si", "C", "Si", "C", "Si", "C", "Si", "C", "Si", "C", "Si", "C", "Si", "C", "Si", "C", "Si", "C", "Si", "C", "Si", "C", "Si", "C", "Si", "C", "Si", "C", "Si", "C", "Si", "Si", "C", "Si", "Si", "C", "C", "C", "C", "Si", "C", "Si", "C", "C", "Si", "Si", "Si", "C", "Si", "C", "C", "Si", "Si", "C", "Si", "Si", "Si", "Ni", "Zr", "Zr", "Si", "Ni", "Ni", "Ni", "Ni", "Si", "Si", "Zr", "Zr", "Si", "Si", "Ni", "Ni", "Ni", "Ni", "Si", "Si", "Zr", "Zr", "Si", "Si", "Ni", "Ni", "Ni", "Ni", "Si", "Si"], "cartesian_positions_angstrom": [[-1.283, 1.957, -16.325], [1.746, 4.101, -16.045], [1.933, 6.874, -15.706], [-1.084, 4.595, -15.728], [-2.626, 6.291, -15.432], [-5.754, 4.153, -15.317], [4.217, 4.154, -14.53], [1.251, 1.773, -13.947], [-0.137, 6.278, -13.839], [2.594, 5.605, -13.812], [-1.398, 1.849, -13.665], [-2.982, 4.127, -13.682], [-0.06, 3.621, -13.384], [3.075, 2.844, -13.336], [-0.095, 0.187, -13.081], [0.002, 7.584, -11.644], [1.645, 6.584, -11.543], [1.484, 2.143, -11.521], [-1.52, 2.284, -11.51], [-3.057, 3.34, -11.495], [3.054, 3.153, -11.477], [-1.569, 6.451, -11.487], [0.05, 3.287, -11.454], [3.077, 4.349, -10.051], [-1.54, 1.068, -10.038], [1.56, 5.462, -10.024], [6.145, 4.326, -10.032], [-4.64, 5.394, -9.999], [-3.076, 4.36, -9.986], [0.032, 4.377, -9.989], [-1.518, 5.421, -9.954], [3.074, 3.265, -8.485], [-1.534, 2.171, -8.481], [1.534, 2.171, -8.476], [-0.002, 7.608, -8.482], [1.554, 6.539, -8.473], [0.007, 3.264, -8.461], [-1.542, 6.533, -8.454], [-3.067, 3.264, -8.45], [-1.536, 1.082, -6.936], [1.54, 5.441, -6.934], [1.543, 1.084, -6.931], [3.077, 4.35, -6.94], [-1.539, 5.443, -6.916], [0.004, -0.002, -6.939], [0.0, 4.351, -6.927], [-3.073, 4.35, -6.921], [1.54, 6.529, -5.393], [0.0, 3.264, -5.385], [-1.538, 6.532, -5.387], [-3.077, 3.262, -5.382], [-1.538, 2.173, -5.394], [3.079, 3.266, -5.39], [1.54, 2.176, -5.392], [0.002, 7.62, -5.391], [-3.079, 4.354, -3.848], [1.539, 5.442, -3.848], [0.0, 0.0, -3.848], [-1.539, 5.442, -3.848], [0.0, 4.354, -3.848], [-1.539, 1.088, -3.848], [3.079, 4.354, -3.848], [1.539, 1.088, -3.848], [-1.539, 6.531, -2.309], [-3.079, 3.265, -2.309], [1.539, 2.177, -2.309], [0.0, 7.619, -2.309], [1.539, 6.531, -2.309], [0.0, 3.265, -2.309], [-1.539, 2.177, -2.309], [3.079, 3.265, -2.309], [-6.157, 4.354, -0.77], [-1.539, 5.442, -0.77], [3.079, 4.354, -0.77], [1.539, 1.088, -0.77], [-3.079, 4.354, -0.77], [1.539, 5.442, -0.77], [0.0, 4.354, -0.77], [-1.539, 1.088, -0.77], [1.539, 2.177, 0.77], [0.0, 7.619, 0.77], [-1.539, 2.177, 0.77], [3.079, 3.265, 0.77], [-1.539, 6.531, 0.77], [-3.079, 3.265, 0.77], [1.539, 6.531, 0.77], [0.0, 3.265, 0.77], [3.079, 4.354, 2.309], [1.539, 1.088, 2.309], [0.0, 4.354, 2.309], [-1.539, 1.088, 2.309], [-6.157, 4.354, 2.309], [-1.539, 5.442, 2.309], [-3.079, 4.354, 2.309], [1.539, 5.442, 2.309], [-1.539, 2.177, 3.848], [3.079, 3.265, 3.848], [1.539, 6.531, 3.848], [0.0, 3.265, 3.848], [1.539, 2.177, 3.848], [0.0, 7.619, 3.848], [-1.539, 6.531, 3.848], [-3.079, 3.265, 3.848], [0.0, 4.352, 5.391], [-1.544, 1.089, 5.376], [-3.084, 4.352, 5.403], [1.539, 5.443, 5.391], [3.075, 4.353, 5.39], [-4.621, 5.442, 5.398], [-0.006, 0.001, 5.378], [-1.546, 5.44, 5.393], [-1.54, 2.186, 6.905], [1.524, 6.534, 6.93], [-0.012, 7.61, 6.902], [1.545, 2.177, 6.945], [-1.559, 6.526, 6.936], [0.001, 3.266, 6.926], [3.067, 3.276, 6.94], [-3.085, 3.26, 6.96], [-1.545, 1.076, 8.4], [-0.006, 0.012, 8.405], [1.494, 5.458, 8.479], [3.052, 4.395, 8.474], [-4.6, 5.403, 8.492], [-1.556, 5.424, 8.485], [-0.015, 4.344, 8.488], [-3.074, 4.306, 8.547], [-1.453, 2.125, 9.938], [-0.03, 7.734, 9.953], [-1.525, 6.567, 9.983], [-0.001, 3.25, 9.95], [3.049, 3.304, 9.953], [1.431, 6.565, 10.004], [1.497, 2.182, 10.002], [-3.088, 3.094, 10.128], [-0.177, 0.264, 11.477], [3.104, 2.888, 11.792], [-3.055, 3.882, 11.922], [-1.68, 5.54, 11.979], [3.193, 5.545, 12.114], [0.023, 3.369, 12.219], [0.41, 6.126, 12.322], [1.698, 1.257, 12.302], [-1.155, 7.695, 12.931], [-0.467, 1.161, 13.8], [2.641, 3.319, 13.896], [-1.988, 2.884, 14.041], [1.173, 4.977, 14.187], [1.314, 7.714, 14.42], [-1.734, 5.548, 14.696], [1.485, 1.674, 14.781], [4.569, 3.927, 14.99], [0.008, 3.309, 15.135], [3.124, 5.567, 15.099], [-2.288, 3.315, 16.294], [0.77, 5.477, 16.343], [-3.79, 4.928, 16.65], [-0.634, 7.136, 16.721], [2.556, 3.279, 17.014], [-0.466, 1.126, 17.012], [-0.302, 3.814, 17.336], [2.743, 5.996, 17.275], [-1.798, 5.462, 17.618], [1.32, 7.64, 17.724], [-4.086, 5.451, 18.851], [-1.008, 7.595, 18.865], [0.542, 2.693, 19.224], [3.681, 4.85, 19.027]]}}, {"contact_face": "(001)", "contact_strains_percent": [2.1, -6.7], "area_angstrom2": 67.0, "formula": "C70Ni31Si101Zr20", "electron_barrier_eV": 0.73, "hole_barrier_eV": 1.49, "interface_energy_J_per_m2": 2.81, "rough_electron_barriers_at_the_semiconductors_upper_and_lower_faces_from_the_field_in_its_middle_eV": [0.82, 0.64], "k_mesh": [6, 2, 1], "largest_force_eV_per_angstrom": 0.086, "relaxation_settled": true, "thickest_mixed_layer_angstrom": 0.0, "contact_atoms": 81, "contact_atoms_over_3.6_angstrom_from_the_semiconductors": 62, "structure_from_the_learned_potential": {"lattice_angstrom": [[3.079, 4.354, 0.0], [-9.236, 8.707, 0.0], [-1.969, 1.752, 38.926]], "species": ["Ni", "Ni", "Ni", "Ni", "Ni", "Ni", "Ni", "Ni", "Ni", "Ni", "Si", "Si", "Si", "Si", "Si", "Zr", "Zr", "Zr", "Zr", "Zr", "Si", "Ni", "C", "C", "C", "Si", "Si", "Si", "C", "C", "Si", "Si", "Si", "Si", "Si", "C", "C", "C", "Si", "C", "Si", "C", "C", "C", "C", "Si", "Si", "Si", "C", "C", "Si", "Si", "Si", "C", "Si", "C", "Si", "C", "Si", "C", "Si", "C", "Si", "C", "Si", "C", "Si", "C", "Si", "C", "Si", "C", "Si", "C", "Si", "C", "Si", "C", "Si", "C", "Si", "C", "Si", "C", "Si", "C", "Si", "C", "Si", "C", "Si", "C", "Si", "C", "Si", "C", "Si", "C", "Si", "C", "Si", "C", "Si", "C", "Si", "C", "Si", "C", "Si", "C", "Si", "C", "Si", "C", "Si", "C", "Si", "C", "Si", "C", "Si", "C", "Si", "C", "Si", "C", "Si", "C", "Si", "C", "Si", "C", "Si", "Si", "Si", "C", "Si", "Si", "C", "C", "C", "C", "C", "C", "C", "Si", "C", "Si", "C", "Si", "Si", "Si", "Si", "Si", "Si", "Si", "Si", "C", "C", "C", "C", "C", "Zr", "Zr", "Zr", "Zr", "Zr", "Si", "Si", "Si", "Si", "Si", "Ni", "Ni", "Ni", "Ni", "Ni", "Ni", "Ni", "Ni", "Ni", "Ni", "Si", "Si", "Si", "Si", "Si", "Zr", "Zr", "Zr", "Zr", "Zr", "Si", "Si", "Si", "Si", "Si", "Ni", "Ni", "Ni", "Ni", "Ni", "Ni", "Ni", "Ni", "Ni", "Ni", "Si", "Si", "Si", "Si", "Si", "Zr", "Zr", "Zr", "Zr", "Zr", "Si", "Si", "Si", "Si", "Si"], "cartesian_positions_angstrom": [[-1.898, 5.326, -14.728], [-2.532, 8.902, -14.714], [-6.216, 8.114, -14.689], [-6.812, 11.58, -14.668], [-1.267, 1.949, -14.614], [-4.087, 6.713, -14.667], [-4.692, 10.24, -14.618], [-3.403, 3.212, -14.572], [-8.371, 9.387, -14.521], [0.286, 4.127, -14.472], [-2.221, 7.076, -13.464], [-5.934, 6.335, -13.39], [-6.517, 9.865, -13.249], [-1.559, 3.73, -13.162], [2.136, 4.525, -13.155], [-3.945, 4.948, -12.363], [-4.378, 8.51, -12.314], [-7.962, 7.646, -12.207], [0.122, 5.968, -12.128], [0.526, 2.312, -12.019], [-2.269, 6.895, -11.199], [-5.938, 6.485, -11.15], [-7.764, 9.726, -10.148], [-4.538, 9.752, -10.13], [1.522, 5.539, -10.082], [-6.169, 8.704, -10.078], [2.979, 4.378, -10.026], [0.043, 4.39, -9.999], [-1.539, 5.516, -9.98], [-4.58, 5.442, -9.941], [-3.054, 4.364, -9.927], [-2.985, 8.712, -9.841], [-7.722, 10.818, -8.576], [-4.613, 10.868, -8.559], [-1.538, 2.181, -8.514], [-6.19, 11.916, -8.528], [0.005, 3.26, -8.489], [-6.154, 7.629, -8.486], [-4.605, 6.548, -8.446], [-3.063, 3.272, -8.423], [-1.516, 6.546, -8.395], [-3.065, 7.602, -8.358], [-7.714, 9.78, -6.977], [-4.624, 9.809, -6.964], [1.547, 5.438, -6.96], [3.069, 4.324, -6.964], [-6.166, 8.714, -6.943], [0.018, 4.345, -6.928], [-4.616, 5.454, -6.906], [-1.521, 5.432, -6.903], [-3.074, 4.369, -6.894], [-3.082, 8.731, -6.878], [-4.623, 10.889, -5.403], [-6.161, 7.628, -5.396], [-1.534, 6.534, -5.371], [-3.074, 3.262, -5.381], [-4.62, 6.542, -5.375], [-3.076, 7.621, -5.367], [-7.7, 10.869, -5.412], [-6.166, 11.968, -5.404], [-1.534, 2.168, -5.4], [0.004, 3.258, -5.394], [-6.157, 8.708, -3.848], [-4.618, 9.796, -3.848], [-3.079, 4.354, -3.848], [-1.539, 5.442, -3.848], [-3.079, 8.708, -3.848], [-4.618, 5.442, -3.848], [-9.236, 8.708, -3.848], [-7.696, 9.796, -3.848], [0.0, 4.354, -3.848], [1.539, 5.442, -3.848], [-4.618, 10.884, -2.309], [-6.157, 7.619, -2.309], [-1.539, 6.531, -2.309], [-3.079, 3.265, -2.309], [-4.618, 6.531, -2.309], [-3.079, 7.619, -2.309], [-7.696, 10.884, -2.309], [-6.157, 11.973, -2.309], [-1.539, 2.177, -2.309], [0.0, 3.265, -2.309], [-6.157, 8.708, -0.77], [-4.618, 9.796, -0.77], [-3.079, 4.354, -0.77], [-1.539, 5.442, -0.77], [-3.079, 8.708, -0.77], [-4.618, 5.442, -0.77], [-9.236, 8.708, -0.77], [-7.696, 9.796, -0.77], [0.0, 4.354, -0.77], [1.539, 5.442, -0.77], [-4.618, 10.884, 0.77], [-6.157, 7.619, 0.77], [-1.539, 6.531, 0.77], [-3.079, 3.265, 0.77], [-4.618, 6.531, 0.77], [-3.079, 7.619, 0.77], [-7.696, 10.884, 0.77], [-6.157, 11.973, 0.77], [-1.539, 2.177, 0.77], [0.0, 3.265, 0.77], [-6.157, 8.708, 2.309], [-4.618, 9.796, 2.309], [-3.079, 4.354, 2.309], [-1.539, 5.442, 2.309], [-3.079, 8.708, 2.309], [-4.618, 5.442, 2.309], [-9.236, 8.708, 2.309], [-7.696, 9.796, 2.309], [0.0, 4.354, 2.309], [1.539, 5.442, 2.309], [-4.618, 10.884, 3.848], [-6.157, 7.619, 3.848], [-1.539, 6.531, 3.848], [-3.079, 3.265, 3.848], [-4.618, 6.531, 3.848], [-3.079, 7.619, 3.848], [-7.696, 10.884, 3.848], [-6.157, 11.973, 3.848], [-1.539, 2.177, 3.848], [0.0, 3.265, 3.848], [-6.158, 8.705, 5.384], [-4.619, 9.787, 5.377], [-3.076, 4.348, 5.407], [-1.538, 5.444, 5.392], [-3.084, 8.69, 5.396], [-4.625, 5.423, 5.383], [-9.236, 8.715, 5.391], [-7.696, 9.799, 5.377], [0.003, 4.363, 5.395], [1.542, 5.457, 5.402], [1.541, 2.196, 6.899], [-4.621, 10.884, 6.901], [-4.634, 6.497, 6.919], [-6.158, 7.602, 6.914], [-1.534, 6.521, 6.943], [-1.526, 2.202, 6.949], [-3.09, 7.578, 6.934], [-6.156, 11.984, 6.932], [0.01, 3.297, 6.947], [-3.078, 3.274, 6.976], [-7.682, 9.776, 8.395], [-4.612, 9.744, 8.4], [-4.673, 5.38, 8.463], [-6.168, 8.692, 8.456], [-1.537, 5.453, 8.505], [-3.116, 8.626, 8.497], [1.57, 5.479, 8.513], [-9.222, 8.708, 8.509], [0.032, 4.389, 8.52], [-3.084, 4.356, 8.561], [-7.592, 10.896, 9.854], [-4.584, 10.86, 9.884], [-4.754, 6.564, 9.919], [-1.476, 2.327, 9.991], [-1.585, 6.619, 10.011], [0.114, 3.283, 9.997], [-6.083, 11.947, 10.001], [-6.202, 7.692, 10.02], [-3.203, 7.56, 10.064], [-3.095, 3.344, 10.148], [-4.286, 8.768, 11.867], [-3.286, 5.4, 11.919], [-7.805, 8.135, 11.931], [0.593, 2.867, 12.137], [0.083, 6.414, 12.212], [-5.678, 6.581, 12.872], [-6.325, 10.243, 12.951], [2.266, 5.008, 12.996], [-2.027, 7.728, 13.072], [-1.412, 4.156, 13.226], [-4.475, 10.642, 14.245], [-3.893, 7.177, 14.272], [-8.161, 9.764, 14.325], [-6.022, 8.434, 14.35], [0.466, 4.584, 14.434], [-3.272, 3.737, 14.45], [-6.635, 11.95, 14.402], [-1.713, 5.957, 14.504], [-2.33, 9.403, 14.507], [-1.093, 2.357, 14.515], [-7.861, 8.011, 15.67], [-4.203, 8.911, 15.673], [-3.557, 5.51, 15.747], [0.136, 6.327, 15.764], [0.774, 2.798, 15.716], [2.293, 4.992, 16.88], [-6.336, 10.208, 16.848], [-5.724, 6.748, 16.875], [-2.01, 7.644, 16.901], [-1.398, 4.145, 16.887], [-7.875, 8.04, 18.015], [-4.182, 8.92, 18.016], [-3.557, 5.452, 18.064], [0.142, 6.317, 18.075], [0.756, 2.824, 18.044], [-6.635, 11.974, 19.288], [-6.028, 8.482, 19.275], [-2.334, 9.351, 19.292], [-1.71, 5.879, 19.308], [-1.088, 2.405, 19.306], [-8.178, 9.785, 19.394], [-4.487, 10.658, 19.39], [-3.871, 7.192, 19.414], [-3.249, 3.707, 19.427], [0.448, 4.568, 19.417], [2.296, 5.014, 20.661], [-6.333, 10.225, 20.639], [-5.725, 6.739, 20.645], [-2.023, 7.612, 20.673], [-1.397, 4.144, 20.682], [0.148, 6.328, 21.833], [0.757, 2.854, 21.823], [-7.875, 8.054, 21.814], [-4.186, 8.9, 21.82], [-3.569, 5.423, 21.814], [2.294, 5.057, 22.991], [-6.342, 10.241, 22.956], [-5.728, 6.693, 22.964], [-2.002, 7.575, 23.004], [-1.405, 4.166, 23.017]]}, "structure_relaxed_in_r2scan": {"lattice_angstrom": [[3.079, 4.354, 0.0], [-9.236, 8.707, 0.0], [-1.994, 1.756, 38.918]], "species": ["Ni", "Ni", "Ni", "Ni", "Ni", "Ni", "Ni", "Ni", "Ni", "Ni", "Si", "Si", "Si", "Si", "Si", "Zr", "Zr", "Zr", "Zr", "Zr", "Si", "Ni", "C", "C", "C", "Si", "Si", "Si", "C", "C", "Si", "Si", "Si", "Si", "Si", "C", "C", "C", "Si", "C", "Si", "C", "C", "C", "C", "Si", "Si", "Si", "C", "C", "Si", "Si", "Si", "C", "Si", "C", "Si", "C", "Si", "C", "Si", "C", "Si", "C", "Si", "C", "Si", "C", "Si", "C", "Si", "C", "Si", "C", "Si", "C", "Si", "C", "Si", "C", "Si", "C", "Si", "C", "Si", "C", "Si", "C", "Si", "C", "Si", "C", "Si", "C", "Si", "C", "Si", "C", "Si", "C", "Si", "C", "Si", "C", "Si", "C", "Si", "C", "Si", "C", "Si", "C", "Si", "C", "Si", "C", "Si", "C", "Si", "C", "Si", "C", "Si", "C", "Si", "C", "Si", "C", "Si", "C", "Si", "C", "Si", "Si", "Si", "C", "Si", "Si", "C", "C", "C", "C", "C", "C", "C", "Si", "C", "Si", "C", "Si", "Si", "Si", "Si", "Si", "Si", "Si", "Si", "C", "C", "C", "C", "C", "Zr", "Zr", "Zr", "Zr", "Zr", "Si", "Si", "Si", "Si", "Si", "Ni", "Ni", "Ni", "Ni", "Ni", "Ni", "Ni", "Ni", "Ni", "Ni", "Si", "Si", "Si", "Si", "Si", "Zr", "Zr", "Zr", "Zr", "Zr", "Si", "Si", "Si", "Si", "Si", "Ni", "Ni", "Ni", "Ni", "Ni", "Ni", "Ni", "Ni", "Ni", "Ni", "Si", "Si", "Si", "Si", "Si", "Zr", "Zr", "Zr", "Zr", "Zr", "Si", "Si", "Si", "Si", "Si"], "cartesian_positions_angstrom": [[-1.878, 5.339, -14.718], [-2.502, 8.921, -14.73], [-6.196, 8.121, -14.71], [-6.793, 11.569, -14.678], [-1.239, 1.945, -14.635], [-4.071, 6.718, -14.665], [-4.658, 10.242, -14.612], [-3.378, 3.221, -14.573], [-8.336, 9.384, -14.542], [0.307, 4.132, -14.473], [-2.208, 7.099, -13.462], [-5.912, 6.355, -13.4], [-6.478, 9.855, -13.264], [-1.536, 3.704, -13.198], [2.169, 4.549, -13.192], [-3.903, 4.958, -12.359], [-4.333, 8.522, -12.284], [-7.968, 7.649, -12.172], [0.143, 5.992, -12.106], [0.616, 2.342, -12.04], [-2.231, 6.927, -11.19], [-5.916, 6.506, -11.19], [-7.776, 9.709, -10.17], [-4.543, 9.769, -10.135], [1.492, 5.54, -10.063], [-6.166, 8.683, -10.086], [2.935, 4.355, -10.051], [0.03, 4.349, -10.024], [-1.559, 5.515, -9.996], [-4.596, 5.469, -9.945], [-3.078, 4.37, -9.914], [-2.989, 8.733, -9.834], [-7.735, 10.81, -8.576], [-4.622, 10.874, -8.55], [-1.55, 2.178, -8.506], [-6.202, 11.912, -8.528], [-0.013, 3.253, -8.481], [-6.16, 7.63, -8.472], [-4.61, 6.558, -8.442], [-3.078, 3.268, -8.425], [-1.526, 6.539, -8.395], [-3.067, 7.608, -8.358], [-7.722, 9.776, -6.974], [-4.628, 9.808, -6.958], [1.54, 5.435, -6.951], [3.061, 4.318, -6.966], [-6.17, 8.712, -6.94], [0.013, 4.34, -6.932], [-4.619, 5.456, -6.904], [-1.528, 5.427, -6.904], [-3.083, 4.368, -6.896], [-3.084, 8.732, -6.877], [-4.625, 10.888, -5.402], [-6.163, 7.627, -5.389], [-1.537, 6.533, -5.373], [-3.076, 3.26, -5.382], [-4.622, 6.542, -5.374], [-3.078, 7.621, -5.367], [-7.704, 10.87, -5.411], [-6.167, 11.966, -5.401], [-1.534, 2.166, -5.399], [0.0, 3.258, -5.392], [-6.157, 8.708, -3.848], [-4.618, 9.796, -3.848], [-3.079, 4.354, -3.848], [-1.539, 5.442, -3.848], [-3.079, 8.708, -3.848], [-4.618, 5.442, -3.848], [-9.236, 8.708, -3.848], [-7.696, 9.796, -3.848], [0.0, 4.354, -3.848], [1.539, 5.442, -3.848], [-4.618, 10.884, -2.309], [-6.157, 7.619, -2.309], [-1.539, 6.531, -2.309], [-3.079, 3.265, -2.309], [-4.618, 6.531, -2.309], [-3.079, 7.619, -2.309], [-7.696, 10.884, -2.309], [-6.157, 11.973, -2.309], [-1.539, 2.177, -2.309], [0.0, 3.265, -2.309], [-6.157, 8.708, -0.77], [-4.618, 9.796, -0.77], [-3.079, 4.354, -0.77], [-1.539, 5.442, -0.77], [-3.079, 8.708, -0.77], [-4.618, 5.442, -0.77], [-9.236, 8.708, -0.77], [-7.696, 9.796, -0.77], [0.0, 4.354, -0.77], [1.539, 5.442, -0.77], [-4.618, 10.884, 0.77], [-6.157, 7.619, 0.77], [-1.539, 6.531, 0.77], [-3.079, 3.265, 0.77], [-4.618, 6.531, 0.77], [-3.079, 7.619, 0.77], [-7.696, 10.884, 0.77], [-6.157, 11.973, 0.77], [-1.539, 2.177, 0.77], [0.0, 3.265, 0.77], [-6.157, 8.708, 2.309], [-4.618, 9.796, 2.309], [-3.079, 4.354, 2.309], [-1.539, 5.442, 2.309], [-3.079, 8.708, 2.309], [-4.618, 5.442, 2.309], [-9.236, 8.708, 2.309], [-7.696, 9.796, 2.309], [0.0, 4.354, 2.309], [1.539, 5.442, 2.309], [-4.618, 10.884, 3.848], [-6.157, 7.619, 3.848], [-1.539, 6.531, 3.848], [-3.079, 3.265, 3.848], [-4.618, 6.531, 3.848], [-3.079, 7.619, 3.848], [-7.696, 10.884, 3.848], [-6.157, 11.973, 3.848], [-1.539, 2.177, 3.848], [0.0, 3.265, 3.848], [-6.157, 8.705, 5.385], [-4.618, 9.788, 5.376], [-3.076, 4.346, 5.406], [-1.537, 5.441, 5.391], [-3.085, 8.69, 5.395], [-4.623, 5.421, 5.384], [-9.235, 8.714, 5.392], [-7.695, 9.799, 5.38], [0.004, 4.362, 5.394], [1.543, 5.456, 5.403], [1.542, 2.197, 6.906], [-4.62, 10.884, 6.903], [-4.636, 6.494, 6.921], [-6.156, 7.603, 6.915], [-1.534, 6.516, 6.941], [-1.524, 2.201, 6.952], [-3.089, 7.573, 6.931], [-6.155, 11.985, 6.932], [0.011, 3.298, 6.946], [-3.079, 3.27, 6.974], [-7.682, 9.782, 8.408], [-4.608, 9.744, 8.396], [-4.672, 5.374, 8.471], [-6.165, 8.704, 8.45], [-1.535, 5.447, 8.504], [-3.12, 8.626, 8.487], [1.569, 5.479, 8.521], [-9.214, 8.709, 8.51], [0.037, 4.386, 8.516], [-3.081, 4.35, 8.551], [-7.57, 10.891, 9.877], [-4.575, 10.831, 9.916], [-4.779, 6.558, 9.93], [-1.454, 2.332, 9.982], [-1.592, 6.61, 10.009], [0.124, 3.281, 10.0], [-6.068, 11.939, 9.987], [-6.202, 7.712, 10.015], [-3.212, 7.553, 10.066], [-3.092, 3.33, 10.162], [-4.234, 8.771, 11.864], [-3.288, 5.412, 11.897], [-7.806, 8.163, 11.909], [0.566, 2.888, 12.142], [0.072, 6.463, 12.203], [-5.672, 6.596, 12.893], [-6.316, 10.235, 12.926], [2.271, 5.043, 13.008], [-2.046, 7.715, 13.111], [-1.426, 4.18, 13.259], [-4.477, 10.654, 14.246], [-3.907, 7.174, 14.309], [-8.15, 9.776, 14.325], [-6.022, 8.441, 14.324], [0.469, 4.607, 14.405], [-3.286, 3.737, 14.439], [-6.634, 11.954, 14.34], [-1.722, 5.968, 14.528], [-2.342, 9.405, 14.506], [-1.09, 2.368, 14.518], [-7.867, 8.016, 15.646], [-4.21, 8.923, 15.664], [-3.568, 5.493, 15.751], [0.138, 6.339, 15.751], [0.779, 2.826, 15.686], [2.298, 4.999, 16.855], [-6.339, 10.217, 16.825], [-5.72, 6.757, 16.874], [-2.021, 7.642, 16.899], [-1.404, 4.145, 16.875], [-7.878, 8.049, 18.0], [-4.186, 8.928, 18.014], [-3.56, 5.453, 18.067], [0.139, 6.317, 18.067], [0.756, 2.84, 18.022], [-6.638, 11.98, 19.267], [-6.032, 8.488, 19.256], [-2.34, 9.354, 19.279], [-1.709, 5.882, 19.293], [-1.087, 2.412, 19.273], [-8.178, 9.796, 19.377], [-4.489, 10.669, 19.384], [-3.873, 7.198, 19.417], [-3.251, 3.707, 19.428], [0.446, 4.57, 19.419], [2.298, 5.021, 20.639], [-6.332, 10.232, 20.621], [-5.727, 6.747, 20.63], [-2.024, 7.617, 20.663], [-1.402, 4.144, 20.668], [0.143, 6.326, 21.815], [0.749, 2.852, 21.805], [-7.872, 8.065, 21.802], [-4.179, 8.915, 21.813], [-3.572, 5.43, 21.814], [2.287, 5.052, 22.976], [-6.338, 10.248, 22.948], [-5.722, 6.713, 22.959], [-2.006, 7.584, 23.002], [-1.407, 4.17, 23.012]]}}, {"contact_face": "(101)", "contact_strains_percent": [-2.8, -5.2], "area_angstrom2": 53.6, "formula": "C64Ni18Si88Zr9", "electron_barrier_eV": 0.54, "hole_barrier_eV": 1.68, "interface_energy_J_per_m2": 2.65, "k_mesh": [6, 4, 1], "largest_force_eV_per_angstrom": 0.123, "relaxation_settled": true, "thickest_mixed_layer_angstrom": 0.0, "contact_atoms": 51, "contact_atoms_over_3.6_angstrom_from_the_semiconductors": 34, "structure_from_the_learned_potential": {"lattice_angstrom": [[3.079, 4.354, 0.0], [-9.236, 4.354, 0.0], [1.235, -0.125, 37.984]], "species": ["Ni", "Ni", "Ni", "Zr", "Zr", "Zr", "Ni", "Ni", "Ni", "Si", "Si", "Si", "Si", "Si", "Si", "C", "Si", "Si", "C", "Si", "C", "C", "Si", "Si", "C", "Si", "C", "C", "Si", "Si", "C", "C", "Si", "Si", "C", "Si", "C", "C", "Si", "C", "Si", "C", "C", "Si", "C", "Si", "Si", "Si", "C", "Si", "C", "Si", "C", "Si", "C", "Si", "C", "Si", "C", "Si", "C", "Si", "C", "Si", "C", "Si", "C", "Si", "C", "Si", "C", "Si", "C", "Si", "C", "Si", "C", "Si", "C", "Si", "C", "Si", "C", "Si", "C", "Si", "C", "Si", "C", "Si", "C", "Si", "C", "Si", "C", "Si", "C", "Si", "C", "Si", "C", "Si", "C", "Si", "C", "Si", "C", "Si", "C", "Si", "C", "C", "Si", "Si", "Si", "C", "C", "Si", "C", "Si", "C", "C", "C", "Si", "Si", "Si", "C", "C", "Si", "Si", "C", "Si", "C", "C", "Si", "Si", "Si", "C", "C", "C", "Si", "C", "Si", "Si", "Si", "Si", "Si", "Si", "Si", "Ni", "Ni", "Ni", "Zr", "Zr", "Zr", "Ni", "Ni", "Ni", "Si", "Si", "Si", "Si", "Si", "Si", "Ni", "Ni", "Ni", "Zr", "Zr", "Zr", "Ni", "Ni", "Ni", "Si", "Si", "Si", "Si", "Si", "Si"], "cartesian_positions_angstrom": [[-1.794, 5.846, -16.298], [-6.912, 4.49, -16.169], [0.379, 2.972, -15.965], [-4.174, 4.153, -15.604], [-6.149, 7.133, -15.334], [-2.064, 1.357, -15.266], [-3.418, 6.962, -14.754], [-1.302, 4.069, -14.652], [-8.15, 5.551, -14.071], [-1.537, 6.116, -13.899], [0.432, 3.387, -13.546], [-4.477, 5.581, -13.423], [-2.912, 3.71, -13.271], [-6.431, 4.248, -13.3], [2.532, 4.58, -12.909], [0.038, 3.201, -11.597], [-7.697, 6.451, -11.604], [-4.652, 2.244, -11.576], [-6.232, 7.631, -11.526], [-1.442, 2.064, -11.508], [-3.003, 3.162, -11.508], [-6.168, 3.39, -11.541], [-4.616, 6.65, -11.447], [-0.0, 4.341, -10.081], [-1.544, 5.446, -10.071], [-3.06, 4.353, -10.034], [-7.71, 5.414, -10.024], [-4.599, 5.468, -9.988], [-6.145, 4.397, -9.994], [3.058, 4.329, -9.965], [-1.54, 1.053, -9.951], [-0.011, 3.268, -8.505], [-4.614, 2.18, -8.492], [1.526, 2.176, -8.481], [-3.08, 3.273, -8.484], [-1.547, 2.178, -8.456], [-6.145, 3.278, -8.471], [-6.155, 7.598, -8.445], [-4.601, 6.538, -8.439], [-1.538, 5.445, -6.949], [-0.001, 4.354, -6.947], [-7.701, 5.441, -6.937], [-1.541, 1.088, -6.921], [-3.077, 4.355, -6.933], [-4.61, 5.444, -6.916], [-0.004, -0.002, -6.918], [-6.152, 4.36, -6.925], [-4.616, 6.533, -5.38], [-6.156, 3.267, -5.39], [-1.538, 6.53, -5.394], [-3.077, 3.266, -5.394], [-7.699, 6.532, -5.39], [-6.158, 7.618, -5.385], [-1.54, 2.177, -5.386], [-0.002, 3.268, -5.399], [-6.157, 4.354, -3.848], [-4.618, 5.442, -3.848], [-3.079, 4.354, -3.848], [-1.539, 5.442, -3.848], [-9.236, 4.354, -3.848], [-7.696, 5.442, -3.848], [0.0, 4.354, -3.848], [-1.539, 1.088, -3.848], [-4.618, 6.531, -2.309], [-6.157, 3.265, -2.309], [-4.618, 2.177, -2.309], [-3.079, 3.265, -2.309], [-7.696, 6.531, -2.309], [-6.157, 7.619, -2.309], [-1.539, 2.177, -2.309], [0.0, 3.265, -2.309], [-6.157, 4.354, -0.77], [-4.618, 5.442, -0.77], [-3.079, 4.354, -0.77], [-1.539, 5.442, -0.77], [-6.157, 8.708, -0.77], [-7.696, 5.442, -0.77], [0.0, 4.354, -0.77], [-1.539, 1.088, -0.77], [-4.618, 6.531, 0.77], [-6.157, 3.265, 0.77], [-4.618, 2.177, 0.77], [-3.079, 3.265, 0.77], [-7.696, 6.531, 0.77], [-6.157, 7.619, 0.77], [-1.539, 2.177, 0.77], [0.0, 3.265, 0.77], [-6.157, 4.354, 2.309], [-4.618, 5.442, 2.309], [-3.079, 4.354, 2.309], [-1.539, 5.442, 2.309], [-9.236, 4.354, 2.309], [-7.696, 5.442, 2.309], [0.0, 4.354, 2.309], [-1.539, 1.088, 2.309], [-4.618, 6.531, 3.848], [-6.157, 3.265, 3.848], [-4.618, 2.177, 3.848], [-3.079, 3.265, 3.848], [-7.696, 6.531, 3.848], [-6.157, 7.619, 3.848], [-1.539, 2.177, 3.848], [0.0, 3.265, 3.848], [-6.158, 4.356, 5.379], [-4.618, 5.44, 5.384], [-3.078, 4.35, 5.391], [-1.539, 5.439, 5.384], [-9.237, 4.354, 5.397], [-7.697, 5.444, 5.392], [-0.0, 4.351, 5.39], [-1.541, 1.089, 5.402], [-6.158, 3.262, 6.907], [-4.617, 6.531, 6.918], [-4.617, 2.174, 6.918], [1.537, 2.177, 6.933], [0.0, 3.262, 6.93], [-3.077, 3.26, 6.938], [-1.539, 2.172, 6.954], [-6.16, 7.622, 6.949], [-6.163, 4.36, 8.433], [-4.617, 5.434, 8.449], [-1.529, 5.432, 8.453], [-7.703, 5.447, 8.476], [0.004, 4.346, 8.465], [-3.072, 4.35, 8.475], [-0.007, 0.005, 8.501], [-1.544, 1.093, 8.524], [-6.159, 3.234, 9.923], [-4.634, 6.527, 9.974], [-4.618, 2.188, 9.963], [-0.006, 3.261, 10.014], [-7.689, 6.518, 10.031], [-6.163, 7.598, 10.049], [-3.075, 3.271, 10.049], [-1.529, 2.177, 10.107], [-6.077, 4.248, 11.476], [-0.03, 4.441, 11.471], [-7.642, 5.328, 11.49], [-4.674, 5.478, 11.494], [-1.594, 5.526, 11.525], [-3.118, 4.421, 11.56], [-1.497, 1.019, 11.623], [-6.104, 8.651, 11.634], [-2.145, 6.72, 12.966], [-5.073, 6.315, 13.21], [-7.517, 5.788, 13.297], [0.029, 3.396, 13.455], [-1.433, 0.958, 13.622], [-3.328, 3.675, 13.794], [-5.704, 8.365, 14.102], [-3.457, 5.82, 14.566], [-1.567, 2.816, 14.742], [-5.88, 4.195, 15.266], [-0.734, 5.582, 15.436], [1.296, 2.73, 15.628], [-1.03, 0.98, 16.208], [-5.177, 6.764, 16.104], [-3.13, 3.953, 16.204], [-1.124, 3.159, 16.868], [-3.177, 6.106, 16.774], [-8.298, 4.52, 16.606], [0.615, 4.388, 17.666], [-4.545, 2.953, 17.603], [-6.598, 5.786, 17.597], [-2.571, 2.157, 18.145], [-4.604, 5.076, 18.12], [-6.608, 7.947, 18.15], [-1.826, 4.853, 19.005], [-6.978, 3.425, 19.0], [0.249, 1.88, 18.968], [0.99, 4.595, 19.867], [-4.156, 3.2, 19.827], [-6.302, 6.094, 19.896], [-2.16, 2.364, 20.343], [-4.302, 5.342, 20.344], [-6.273, 8.218, 20.477], [-0.406, 3.538, 21.181], [-2.557, 6.567, 21.102], [-7.659, 5.112, 21.41]]}, "structure_relaxed_in_r2scan": {"lattice_angstrom": [[3.079, 4.354, 0.0], [-9.236, 4.354, 0.0], [1.216, -0.135, 37.997]], "species": ["Ni", "Ni", "Ni", "Zr", "Zr", "Zr", "Ni", "Ni", "Ni", "Si", "Si", "Si", "Si", "Si", "Si", "C", "Si", "Si", "C", "Si", "C", "C", "Si", "Si", "C", "Si", "C", "C", "Si", "Si", "C", "C", "Si", "Si", "C", "Si", "C", "C", "Si", "C", "Si", "C", "C", "Si", "C", "Si", "Si", "Si", "C", "Si", "C", "Si", "C", "Si", "C", "Si", "C", "Si", "C", "Si", "C", "Si", "C", "Si", "C", "Si", "C", "Si", "C", "Si", "C", "Si", "C", "Si", "C", "Si", "C", "Si", "C", "Si", "C", "Si", "C", "Si", "C", "Si", "C", "Si", "C", "Si", "C", "Si", "C", "Si", "C", "Si", "C", "Si", "C", "Si", "C", "Si", "C", "Si", "C", "Si", "C", "Si", "C", "Si", "C", "C", "Si", "Si", "Si", "C", "C", "Si", "C", "Si", "C", "C", "C", "Si", "Si", "Si", "C", "C", "Si", "Si", "C", "Si", "C", "C", "Si", "Si", "Si", "C", "C", "C", "Si", "C", "Si", "Si", "Si", "Si", "Si", "Si", "Si", "Ni", "Ni", "Ni", "Zr", "Zr", "Zr", "Ni", "Ni", "Ni", "Si", "Si", "Si", "Si", "Si", "Si", "Ni", "Ni", "Ni", "Zr", "Zr", "Zr", "Ni", "Ni", "Ni", "Si", "Si", "Si", "Si", "Si", "Si"], "cartesian_positions_angstrom": [[-1.784, 5.848, -16.283], [-6.907, 4.492, -16.203], [0.386, 2.934, -15.926], [-4.176, 4.13, -15.594], [-6.138, 7.103, -15.379], [-2.078, 1.308, -15.312], [-3.461, 6.984, -14.756], [-1.316, 4.037, -14.645], [-8.138, 5.569, -14.061], [-1.62, 6.079, -13.897], [0.427, 3.409, -13.516], [-4.447, 5.588, -13.416], [-2.918, 3.737, -13.247], [-6.433, 4.269, -13.314], [2.535, 4.579, -12.91], [0.038, 3.202, -11.584], [-7.7, 6.454, -11.593], [-4.654, 2.247, -11.576], [-6.242, 7.639, -11.527], [-1.437, 2.062, -11.496], [-3.0, 3.156, -11.503], [-6.172, 3.4, -11.547], [-4.623, 6.664, -11.451], [0.004, 4.345, -10.074], [-1.543, 5.447, -10.064], [-3.056, 4.353, -10.035], [-7.712, 5.411, -10.016], [-4.599, 5.472, -9.991], [-6.145, 4.4, -9.996], [3.057, 4.328, -9.959], [-1.537, 1.054, -9.937], [-0.01, 3.269, -8.497], [-4.612, 2.181, -8.492], [1.525, 2.176, -8.481], [-3.078, 3.274, -8.481], [-1.545, 2.178, -8.452], [-6.142, 3.277, -8.471], [-6.154, 7.594, -8.442], [-4.598, 6.536, -8.443], [-1.537, 5.444, -6.945], [0.0, 4.354, -6.944], [-7.7, 5.439, -6.936], [-1.54, 1.088, -6.918], [-3.076, 4.354, -6.933], [-4.61, 5.444, -6.916], [-0.003, -0.005, -6.918], [-6.15, 4.358, -6.928], [-4.615, 6.532, -5.382], [-6.155, 3.268, -5.389], [-1.537, 6.53, -5.395], [-3.077, 3.266, -5.392], [-7.698, 6.53, -5.392], [-6.157, 7.616, -5.382], [-1.54, 2.176, -5.385], [-0.001, 3.266, -5.396], [-6.157, 4.354, -3.848], [-4.618, 5.442, -3.848], [-3.079, 4.354, -3.848], [-1.539, 5.442, -3.848], [-9.236, 4.354, -3.848], [-7.696, 5.442, -3.848], [0.0, 4.354, -3.848], [-1.539, 1.088, -3.848], [-4.618, 6.531, -2.309], [-6.157, 3.265, -2.309], [-4.618, 2.177, -2.309], [-3.079, 3.265, -2.309], [-7.696, 6.531, -2.309], [-6.157, 7.619, -2.309], [-1.539, 2.177, -2.309], [0.0, 3.265, -2.309], [-6.157, 4.354, -0.77], [-4.618, 5.442, -0.77], [-3.079, 4.354, -0.77], [-1.539, 5.442, -0.77], [-6.157, 8.708, -0.77], [-7.696, 5.442, -0.77], [0.0, 4.354, -0.77], [-1.539, 1.088, -0.77], [-4.618, 6.531, 0.77], [-6.157, 3.265, 0.77], [-4.618, 2.177, 0.77], [-3.079, 3.265, 0.77], [-7.696, 6.531, 0.77], [-6.157, 7.619, 0.77], [-1.539, 2.177, 0.77], [0.0, 3.265, 0.77], [-6.157, 4.354, 2.309], [-4.618, 5.442, 2.309], [-3.079, 4.354, 2.309], [-1.539, 5.442, 2.309], [-9.236, 4.354, 2.309], [-7.696, 5.442, 2.309], [0.0, 4.354, 2.309], [-1.539, 1.088, 2.309], [-4.618, 6.531, 3.848], [-6.157, 3.265, 3.848], [-4.618, 2.177, 3.848], [-3.079, 3.265, 3.848], [-7.696, 6.531, 3.848], [-6.157, 7.619, 3.848], [-1.539, 2.177, 3.848], [0.0, 3.265, 3.848], [-6.156, 4.356, 5.382], [-4.618, 5.444, 5.384], [-3.077, 4.355, 5.389], [-1.537, 5.442, 5.384], [-9.234, 4.357, 5.397], [-7.694, 5.446, 5.391], [0.002, 4.354, 5.388], [-1.538, 1.092, 5.398], [-6.155, 3.267, 6.912], [-4.616, 6.534, 6.922], [-4.614, 2.179, 6.918], [1.541, 2.181, 6.935], [0.005, 3.267, 6.925], [-3.075, 3.267, 6.931], [-1.536, 2.18, 6.946], [-6.156, 7.627, 6.948], [-6.157, 4.364, 8.441], [-4.615, 5.442, 8.452], [-1.527, 5.437, 8.45], [-7.694, 5.454, 8.48], [0.01, 4.354, 8.459], [-3.071, 4.358, 8.471], [-0.001, 0.017, 8.5], [-1.54, 1.102, 8.507], [-6.152, 3.245, 9.935], [-4.627, 6.54, 9.981], [-4.618, 2.191, 9.963], [0.001, 3.27, 10.001], [-7.676, 6.534, 10.035], [-6.151, 7.619, 10.045], [-3.08, 3.277, 10.031], [-1.529, 2.193, 10.077], [-6.069, 4.269, 11.492], [-0.017, 4.435, 11.467], [-7.629, 5.359, 11.509], [-4.663, 5.494, 11.503], [-1.585, 5.515, 11.521], [-3.12, 4.415, 11.552], [-1.501, 1.052, 11.586], [-6.109, 8.688, 11.619], [-2.083, 6.684, 12.977], [-5.023, 6.274, 13.244], [-7.546, 5.749, 13.337], [0.078, 3.413, 13.465], [-1.488, 1.03, 13.556], [-3.295, 3.638, 13.792], [-5.848, 8.284, 13.998], [-3.398, 5.761, 14.566], [-1.519, 2.83, 14.752], [-5.923, 4.174, 15.199], [-0.723, 5.581, 15.411], [1.262, 2.672, 15.675], [-1.045, 0.92, 16.179], [-5.2, 6.714, 16.026], [-3.144, 3.91, 16.196], [-1.136, 3.124, 16.876], [-3.191, 6.075, 16.756], [-8.314, 4.465, 16.625], [0.612, 4.371, 17.668], [-4.556, 2.931, 17.592], [-6.604, 5.753, 17.585], [-2.577, 2.149, 18.169], [-4.605, 5.061, 18.112], [-6.612, 7.916, 18.175], [-1.834, 4.823, 18.994], [-6.984, 3.387, 19.019], [0.226, 1.847, 18.975], [0.952, 4.575, 19.863], [-4.186, 3.167, 19.813], [-6.326, 6.051, 19.875], [-2.181, 2.348, 20.358], [-4.307, 5.308, 20.333], [-6.314, 8.176, 20.481], [-0.416, 3.528, 21.202], [-2.557, 6.528, 21.112], [-7.685, 5.08, 21.399]]}}], "notes_on_the_results": {"notes": ["the search could add or remove atoms at the chemical potentials given, as if from a reservoir, and the interface energy includes what that gained; had the two crystals been their only source, with pure elements left over, the same cells would give 3.26 J/m², or less if those elements reacted in turn"]}, "run_times": ["structure search with the learned potential PET-MAD, 3 runs (168 to 222 atoms): 561 to 1,036 s each on 16 vCPUs (AMD EPYC, Intel Xeon).", "r²SCAN relaxation in our DFT code, 3 runs (168 to 222 atoms): 101 to 853 s each on 16 vCPUs (Intel Xeon).", "r²SCAN single point in our DFT code (168 atoms): 1,426 s on 16 vCPUs (Intel Xeon).", "r²SCAN single point in our DFT code, 2 runs (179 to 222 atoms): 349 to 415 s each on 16 vCPUs (Intel Xeon)."]}